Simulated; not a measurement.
{"material": "amorphous SiO₂/largely crystalline HfO₂ with an oxide layer of 50% Dy and 50% Zr, at 3.6×10¹⁴ cations/cm²", "family": "thinner and thicker dipole layers between amorphous silica and largely crystalline hafnia", "design": {"dopant": "Dy", "codopant": "Zr", "share": 50, "cations": 4}, "added_cations_1e14_per_cm2": {"Dy": 1.81, "Zr": 1.81}, "method": "Learned potentials made this structure. NEP89 quenched the two films, and PET-MAD relaxed them, and then, with every mass set to 25 u, melted the middle of the stack at 5000 K, held it at 3200 K for 4.5 ps, cooled it to 1400 K in 9 ps and then to 100 K, and relaxed it. r²SCAN in our DFT code at 500 eV (PAW, Γ point, dipole correction) then relaxed it for up to 12 steps, towards 0.12 eV/Å. Atoms tagged 0 stayed where the potentials put them, and those tagged 2 moved as one body. The undoped stacks' and crystalline oxides' values were calculated beforehand in our DFT code, with the same PAW files. A threshold shift is the vacuum step of a blank, which is the same stack with a layer of HfO₂, less this stack's. The learned potential is poor for open 4f shells, so it melted Y in place of Dy, and only the DFT relaxation tells the two apart. There Dy is trivalent, with its 4f electrons held in the core, so their levels are left out of the gap. The blank's layer has as many cations as this one. What HSE06 adds to the blank is taken from a blank with eight. No cell was tested for whether bonds still join the silica to the hafnia.", "check_against_measurements": "At this dose the method failed its check. With La, Al and Y, mean shifts from the blank were 0.165 V off, where predicting no shift gives 0.166, though the three came out in the measured order. From the stack with no layer, which wasn't the check's zero, they were 0.05 V off. The measured values were interpolated or scaled from other doses, and the other elements and quantities are unchecked at this one. Measured with Dy alone, in other stacks: about −0.25 V from a 1 nm cap, of which an unknown share reached the interface (Van Elshocht et al., Journal of Vacuum Science and Technology B 27, 209, 2009). No measured shift was compared for Zr.", "limits": "There is no silicon channel, gate metal or fixed charge, and the layer was put at the interface by hand. The potentials have no explicit long-range electrostatics. PET-MAD's energies favour large dipoles more than r²SCAN's do, so it probably exaggerates differences between layers. The slab's free faces can set its gap. The melt's height is fixed by an assumed volume for each oxide, which the added thickness mostly repeats.", "note": "This is one small glass. Its step scatters from glass to glass by 0.6 to 1.2 V, depending on the layer, so only the mean of many is a prediction. A state's shares are as our DFT code divides it among the atoms, and another division would give other shares.", "caution": "Some of these results are doubtful; see the notes after them.", "zero_of_the_shifts": "The blank only adds HfO₂ to HfO₂, which should shift nothing, yet its vacuum step lies 0.21 ± 0.05 V from that of the stack with no layer, for an unknown cause. So the zero of these shifts is unsure by about that much, and those from the blank were mostly more negative than the measured ones. This layer's mean shift is negative from the blank and positive from the stack with no layer, so the calculation doesn't show which way it moves a threshold.", "threshold_shift_of_all_cells_V": {"mean": -0.064, "standard_error": 0.065, "cells": 128, "mean_from_the_stack_with_no_layer": 0.15}, "r2SCAN": {"vacuum_step_hafnia_less_silica_eV": -1.339, "slab_gap_eV": 4.128, "highest_filled_state_shares": {"Si": 0.0, "O": 0.94, "Hf": 0.06, "Zr": 0.0, "Dy": 0.0}, "lowest_empty_state_shares": {"Si": 0.0, "O": 0.4, "Hf": 0.59, "Zr": 0.01, "Dy": 0.0}, "threshold_shift_V": -0.262, "largest_force_left_eV_per_angstrom": 0.107, "dopants": {"Dy": {"effective_coordination_number": 4.58, "oxygen_bond_angstrom": 2.231, "share_of_its_oxygens_on_Si": 0.7, "share_of_its_oxygens_on_Hf": 0.3}, "Zr": {"effective_coordination_number": 5.41, "oxygen_bond_angstrom": 2.087, "share_of_its_oxygens_on_Si": 0.22, "share_of_its_oxygens_on_Hf": 0.67}}, "Si_O_Si_bridges": 41, "oxygens_on_one_Si": 13, "O_O_bonds": 0}, "structure_from_the_learned_potentials": {"cell_angstrom": [10.5, 10.5, 28.0], "elements": "Si Si O O Si O O Si O Si Si Si O O O O Si Si O O O O Si O O O O O Si O Si O O O O O Si O Si O Si O O O O O O O O O Si O Si Si Si Si O Si O O O O O Si Si O O O O O O Si O O O O O O Hf O O O O O Hf O O Hf O Hf O O Hf O O O Hf Hf O Hf Hf O O Hf O O O O Hf Hf O Hf Hf Hf O O O O Hf O O O O O O O Hf O Hf Hf O O Hf O O O O Hf Hf Hf O Hf O O Zr O Zr O O O O Dy Dy O O", "tags": "10011110111001011101001010100101101010011100011111101000111000010011101011221221211222222111112112122221121222212121111222111111212221212121112211111111111", "positions_angstrom": [[3.649, 2.825, 15.702], [10.06, 7.42, 6.325], [2.42, 7.739, 7.463], [3.515, 7.979, 9.796], [3.977, 5.967, 15.658], [0.394, 3.396, 9.311], [5.516, 5.43, 15.676], [6.4, 3.985, 6.871], [5.573, 9.895, 10.522], [0.55, 0.464, 13.647], [5.029, 9.944, 12.035], [7.18, 6.887, 6.018], [9.618, 8.591, 7.377], [1.657, 1.319, 12.861], [2.889, 2.609, 8.387], [0.728, 9.678, 10.063], [0.141, 4.168, 10.668], [7.681, 4.812, 9.596], [6.654, 5.325, 5.929], [9.439, 5.261, 10.123], [2.307, 5.9, 5.668], [6.117, 7.909, 5.288], [3.102, 4.674, 11.269], [0.992, 3.598, 6.861], [4.094, 4.371, 10.009], [8.722, 7.001, 5.459], [9.539, 7.906, 10.983], [6.251, 1.048, 8.435], [8.091, 9.01, 7.741], [3.191, 3.271, 12.088], [3.432, 8.661, 8.313], [2.386, 1.17, 10.446], [0.979, 6.192, 16.422], [0.709, 1.144, 8.309], [7.211, 3.778, 10.663], [4.889, 4.062, 7.441], [8.74, 6.524, 11.104], [2.571, 5.163, 8.142], [4.986, 8.916, 5.913], [1.575, 7.762, 11.627], [1.656, 0.261, 9.307], [10.019, 3.294, 11.805], [0.806, 8.001, 5.421], [0.138, 6.085, 7.086], [6.625, 2.439, 6.29], [4.239, 0.848, 12.259], [7.543, 1.001, 10.902], [8.21, 5.381, 16.639], [3.642, 7.339, 14.89], [7.406, 6.362, 10.132], [3.161, 7.625, 11.344], [2.778, 10.134, 8.306], [0.353, 8.788, 11.362], [1.266, 2.675, 8.196], [3.678, 4.028, 8.507], [6.469, 0.862, 6.81], [10.134, 4.276, 15.17], [2.885, 1.675, 11.912], [3.183, 4.417, 15.343], [7.447, 4.266, 8.07], [7.717, 10.283, 6.754], [4.834, 8.659, 7.519], [3.55, 8.438, 5.226], [6.806, 0.191, 9.765], [1.484, 5.181, 6.916], [7.299, 7.582, 7.504], [1.514, 4.947, 11.004], [7.808, 9.521, 9.224], [8.7, 5.992, 12.599], [5.354, 0.035, 5.885], [3.612, 6.126, 11.809], [2.321, 7.546, 5.848], [7.753, 3.752, 14.202], [10.242, 0.809, 18.793], [3.601, 4.363, 22.723], [6.046, 7.857, 22.77], [7.707, 0.877, 19.037], [6.366, 6.105, 20.958], [7.483, 0.857, 21.238], [0.188, 9.409, 17.217], [3.645, 6.102, 20.762], [10.177, 7.452, 18.531], [5.443, 9.818, 16.126], [8.9, 9.605, 20.761], [7.483, 4.356, 21.244], [8.854, 7.858, 22.719], [3.6, 0.858, 22.713], [2.234, 7.854, 21.24], [6.041, 0.853, 22.763], [0.911, 4.274, 16.773], [4.986, 0.892, 18.487], [10.347, 2.231, 16.766], [9.117, 9.434, 18.61], [6.458, 6.194, 18.149], [8.848, 0.859, 22.715], [3.717, 1.528, 14.82], [1.384, 7.76, 17.507], [10.148, 6.105, 22.347], [7.857, 7.933, 19.217], [2.234, 4.356, 21.244], [4.899, 9.603, 22.342], [6.365, 2.607, 20.956], [1.12, 9.606, 20.96], [6.397, 4.425, 17.213], [7.76, 4.228, 19.148], [6.045, 4.352, 22.774], [10.142, 4.371, 18.291], [8.893, 2.61, 20.762], [4.897, 6.104, 22.35], [2.231, 0.857, 21.242], [3.644, 2.613, 20.764], [8.57, 6.116, 18.587], [7.486, 7.855, 21.244], [3.689, 2.779, 18.667], [1.115, 6.105, 20.953], [2.723, 9.541, 17.01], [5.022, 4.286, 18.786], [7.866, 9.697, 17.05], [9.128, 2.588, 18.672], [8.852, 4.363, 22.72], [3.647, 9.603, 20.758], [1.114, 2.606, 20.953], [2.423, 0.881, 19.002], [3.513, 6.299, 17.221], [2.326, 4.141, 19.055], [7.688, 2.645, 17.107], [1.163, 0.659, 17.3], [7.484, 0.894, 15.222], [10.147, 9.605, 22.349], [4.595, 6.398, 18.886], [0.796, 7.853, 22.77], [0.79, 0.857, 22.771], [4.896, 2.606, 22.349], [2.418, 2.573, 16.863], [0.795, 4.353, 22.77], [4.969, 2.85, 16.703], [3.604, 7.856, 22.712], [3.903, 9.693, 18.69], [10.145, 2.606, 22.347], [7.074, 9.372, 15.026], [3.875, 8.782, 12.255], [6.606, 0.812, 17.264], [6.37, 9.604, 20.95], [8.894, 6.107, 20.761], [8.883, 2.465, 15.29], [5.986, 9.693, 13.32], [8.545, 5.645, 14.642], [2.528, 7.908, 19.145], [1.249, 0.054, 15.054], [0.127, 9.68, 12.697], [9.702, 1.368, 13.814], [8.077, 2.576, 12.16], [3.569, 9.69, 14.924], [7.952, 7.604, 14.819], [5.165, 8.274, 18.85]]}, "structure_after_r2SCAN": {"cell_angstrom": [10.5, 10.5, 28.0], "elements": "Si Si O O Si O O Si O Si Si Si O O O O Si Si O O O O Si O O O O O Si O Si O O O O O Si O Si O Si O O O O O O O O O Si O Si Si Si Si O Si O O O O O Si Si O O O O O O Si O O O O O O Hf O O O O O Hf O O Hf O Hf O O Hf O O O Hf Hf O Hf Hf O O Hf O O O O Hf Hf O Hf Hf Hf O O O O Hf O O O O O O O Hf O Hf Hf O O Hf O O O O Hf Hf Hf O Hf O O Zr O Zr O O O O Dy Dy O O", "tags": "10011110111001011101001010100101101010011100011111101000111000010011101011221221211222222111112112122221121222212121111222111111212221212121112211111111111", "positions_angstrom": [[3.241, 2.668, 15.603], [10.06, 7.42, 6.325], [2.42, 7.739, 7.463], [3.473, 7.966, 9.795], [3.458, 5.826, 15.589], [0.367, 3.403, 9.284], [4.994, 5.311, 15.612], [6.4, 3.985, 6.871], [5.47, 9.886, 10.442], [0.33, 0.477, 13.566], [4.972, 9.93, 11.979], [7.18, 6.887, 6.018], [9.618, 8.591, 7.377], [1.533, 1.225, 12.798], [2.889, 2.609, 8.387], [0.713, 9.666, 10.039], [0.099, 4.172, 10.639], [7.645, 4.825, 9.588], [6.654, 5.325, 5.929], [9.383, 5.255, 10.103], [2.307, 5.9, 5.668], [6.117, 7.909, 5.288], [3.045, 4.659, 11.27], [0.992, 3.598, 6.861], [4.059, 4.348, 10.026], [8.722, 7.001, 5.459], [9.494, 7.885, 10.928], [6.251, 1.048, 8.435], [8.091, 9.01, 7.741], [3.087, 3.255, 12.103], [3.432, 8.661, 8.313], [2.36, 1.177, 10.435], [0.426, 6.018, 16.391], [0.709, 1.144, 8.309], [7.126, 3.789, 10.624], [4.889, 4.062, 7.441], [8.676, 6.523, 11.093], [2.571, 5.163, 8.142], [4.986, 8.916, 5.913], [1.512, 7.766, 11.632], [1.647, 0.256, 9.303], [9.971, 3.297, 11.766], [0.806, 8.001, 5.421], [0.138, 6.085, 7.086], [6.625, 2.439, 6.29], [4.197, 0.842, 12.23], [7.47, 0.961, 10.908], [7.762, 5.235, 16.529], [3.098, 7.187, 14.809], [7.352, 6.367, 10.116], [3.096, 7.616, 11.339], [2.778, 10.134, 8.306], [0.288, 8.779, 11.322], [1.266, 2.675, 8.196], [3.678, 4.028, 8.507], [6.469, 0.862, 6.81], [9.858, 4.101, 15.185], [2.813, 1.647, 11.93], [2.705, 4.258, 15.333], [7.447, 4.266, 8.07], [7.717, 10.283, 6.754], [4.834, 8.659, 7.519], [3.55, 8.438, 5.226], [6.753, 0.162, 9.756], [1.484, 5.181, 6.916], [7.299, 7.582, 7.504], [1.47, 4.957, 10.972], [7.775, 9.504, 9.223], [8.63, 5.98, 12.581], [5.354, 0.035, 5.885], [3.556, 6.117, 11.803], [2.321, 7.546, 5.848], [7.546, 3.706, 14.108], [9.704, 0.628, 18.707], [3.046, 4.225, 22.617], [5.492, 7.719, 22.664], [7.133, 0.829, 18.944], [5.811, 5.967, 20.852], [6.928, 0.719, 21.132], [-0.284, 9.274, 17.073], [3.09, 5.964, 20.656], [9.68, 7.333, 18.418], [5.092, 9.706, 15.884], [8.345, 9.467, 20.655], [6.929, 4.218, 21.138], [8.299, 7.72, 22.613], [3.045, 0.72, 22.607], [1.68, 7.716, 21.134], [5.487, 0.715, 22.657], [0.563, 4.122, 16.94], [4.459, 0.718, 18.304], [9.965, 2.162, 16.809], [8.66, 9.244, 18.524], [5.966, 6.046, 18.043], [8.293, 0.721, 22.609], [3.372, 1.404, 14.686], [0.905, 7.629, 17.368], [9.593, 5.967, 22.241], [7.356, 7.781, 19.124], [1.68, 4.218, 21.138], [4.345, 9.465, 22.236], [5.81, 2.469, 20.85], [0.565, 9.468, 20.854], [5.955, 4.293, 17.074], [7.219, 4.081, 19.035], [5.49, 4.214, 22.668], [9.617, 4.269, 18.3], [8.339, 2.472, 20.656], [4.342, 5.966, 22.244], [1.677, 0.719, 21.136], [3.09, 2.475, 20.658], [8.086, 5.968, 18.487], [6.931, 7.717, 21.138], [3.258, 2.569, 18.553], [0.561, 5.967, 20.847], [2.285, 9.37, 16.895], [4.508, 4.124, 18.656], [7.383, 9.554, 17.029], [8.614, 2.442, 18.594], [8.297, 4.225, 22.614], [3.093, 9.465, 20.652], [0.56, 2.468, 20.847], [1.916, 0.711, 18.932], [2.983, 6.181, 17.154], [1.782, 3.937, 18.813], [7.266, 2.52, 16.967], [0.684, 0.512, 17.227], [7.309, 0.711, 15.168], [9.592, 9.466, 22.243], [4.13, 6.223, 18.794], [0.242, 7.715, 22.664], [0.236, 0.719, 22.665], [4.342, 2.468, 22.243], [2.056, 2.319, 16.768], [0.24, 4.215, 22.664], [4.584, 2.683, 16.582], [3.049, 7.718, 22.606], [3.385, 9.522, 18.614], [9.591, 2.468, 22.241], [6.853, 9.237, 14.948], [3.789, 8.79, 12.254], [6.154, 0.694, 17.13], [5.816, 9.466, 20.844], [8.339, 5.969, 20.655], [8.577, 2.394, 15.23], [6.028, 9.588, 13.138], [8.46, 5.565, 14.632], [1.956, 7.811, 19.047], [0.904, 0.053, 15.021], [-0.029, 9.662, 12.642], [9.495, 1.393, 13.702], [8.008, 2.587, 12.098], [3.167, 9.557, 14.852], [7.857, 7.522, 14.842], [4.644, 8.108, 18.807]]}, "notes_on_the_results": {"known_limit": "Where our DFT code holds a lanthanide's 4f shell in the core, it uses pslibrary's PAW files with an added f projector. That projector was set by agreement with VASP, so a repeat in VASP isn't wholly independent. "}, "run_times": ["melt and quench of 2 cells with the learned potential PET-MAD, 64 runs (155 atoms): 1,913 to 5,503 s each on 4 vCPUs (AMD EPYC, Intel Xeon).", "r²SCAN relaxation in our DFT code, 128 runs (155 atoms): 96 to 713 s each on 16 vCPUs (AMD EPYC, Intel Xeon).", "HSE06 single point in our DFT code, 4 runs (155 atoms): 552 to 812 s each on 16 vCPUs (AMD EPYC)."]}